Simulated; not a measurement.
{"material": "amorphous In₄₅Sn₂₉Ga₂₆ oxide", "family": "amorphous oxide semiconductors", "design": {"base": "In", "second": "Sn", "second_percent": 29, "third": "Ga", "third_percent": 26, "fourth": null, "fourth_percent": 0}, "nominal_atomic_percent": {"Ga": 9.83, "In": 17.01, "O": 62.19, "Sn": 10.96}, "method": "One cell of this glass, which learned potentials quenched from the melt and DFT then relaxed. One cell's values scatter about the glass's. Springs kept the hot anions from pairing. So fast a quench leaves more disorder than a real glass has, and the composition may really crystallise or unmix. VASP then calculated the cells in r²SCAN+rVV10 at one k-point, without spin. A cell counts as relaxed if no force is over 0.15 eV/Å. A learned potential proposes how the ions follow a strain or a field, and directions in which it slides are pinned. That can leave one cell's modulus a fifth too high. The moduli are Voigt's averages, an upper bound. Neighbours are counted within 1.32 times the cation's usual distance to its three nearest anions, and their means are over the cations. The mean bond length averages each kind of bond's median. The formation energy is from the elements' crystals and molecules, whose runs had their own cutoff and k-meshes, with no correction. The electrons' responses are plain r²SCAN's. The spectrum is of independent electrons on a finer mesh, with the empty bands raised by HSE06's shift. Tauc's line is fitted where α is 30,000 to 200,000 per cm, and no gap is given where it ends well below the cells' lowest transitions. The index is at 633 nm, from ε∞ in a finite field, with that spectrum's dispersion.", "check_against_measurements": {"summary": "Against measurements on dense films and bulk glasses of oxides and oxynitrides, this method's mean error, and its root-mean-square error in a change, were: density 1% low and 5% (45 cases); Young's modulus 18% low and 21% (29 cases); index 1% high and 3% (34 cases); dielectric constant κ 3% low and 37% (76 cases); Tauc gap 13% low and 23% (31 cases, and 1 with no value). Over amorphous materials of all sorts, they were 1% high and 2% for 50 bond lengths, and 1% high and 13% for 53 coordination numbers. No formation energy or thermal conductivity was compared.", "properties": {"density": {"bar": "met", "least_change_taken_as_resolved": "12%"}, "Young's modulus": {"bar": "missed, with an error in a change of 21% (23% among films), against a bar of 11% and 64% for predicting no change", "least_change_taken_as_resolved": "26%"}, "refractive index": {"bar": "missed, with an error in a change of 4.1% among films, against a bar of 3.5% and 19% for predicting no change", "least_change_taken_as_resolved": "7%"}, "dielectric constant κ": {"bar": "missed, with an error in a change of 37% (45% among films), against a bar of 15% and 90% for predicting no change", "least_change_taken_as_resolved": "57%"}, "mean bond length": {"bar": "missed, with an error in a change of 2.7% among films, against a bar of 2% and 22% for predicting no change", "least_change_taken_as_resolved": "4%"}, "mean coordination number": {"bar": "missed, with an error in a change of 13% (15% among films), against a bar of 10% and 69% for predicting no change", "least_change_taken_as_resolved": "17%"}}}, "atoms_in_the_cell": {"Ga": 10, "In": 18, "O": 64, "Sn": 11}, "density_g_per_cm3": 6.316, "youngs_modulus_gpa": 101.846, "mean_coordination": 5.385, "mean_bond_length_angstrom": 2.062, "formation_energy_ev_per_atom": -1.819, "bulk_modulus_gpa": 105.379, "shear_modulus_gpa": 38.033, "failures": [], "structure_from_the_learned_potential": {"cubic_cell_side_angstrom": 11.038, "positions_angstrom": {"Ga": [[9.13, 10.483, 0.187], [4.197, 1.701, 9.833], [6.145, 0.185, 0.986], [4.598, 7.236, 0.881], [3.04, 0.067, 7.154], [2.245, 9.156, 1.759], [6.235, 9.784, 7.129], [5.93, 1.959, 7.16], [9.272, 4.6, 1.966], [8.864, 3.662, 7.101]], "In": [[0.527, 5.209, 6.355], [8.545, 9.705, 4.81], [6.774, 6.288, 10.037], [3.068, 2.958, 5.114], [9.141, 6.299, 4.445], [7.352, 2.779, 10.283], [8.508, 1.551, 2.542], [0.734, 1.269, 0.062], [0.468, 6.772, 1.575], [2.853, 6.569, 4.173], [5.345, 0.348, 4.299], [4.712, 4.081, 1.128], [0.319, 8.848, 6.329], [4.003, 9.571, 9.912], [2.442, 5.357, 9.764], [5.197, 5.491, 6.858], [0.016, 10.518, 2.957], [10.106, 4.712, 9.943]], "O": [[2.495, 4.537, 3.756], [2.235, 8.426, 9.152], [6.786, 6.352, 7.879], [11.028, 2.443, 9.664], [2.802, 3.182, 9.474], [0.467, 10.342, 4.97], [9.155, 8.633, 0.054], [2.139, 3.9, 6.66], [4.988, 3.478, 6.011], [7.428, 2.919, 6.286], [10.169, 0.525, 1.313], [7.928, 4.827, 3.347], [1.573, 2.289, 1.76], [6.523, 9.909, 5.277], [3.254, 0.39, 8.913], [6.846, 1.769, 3.897], [7.647, 10.217, 1.537], [6.534, 5.569, 5.205], [1.498, 1.16, 6.998], [9.35, 5.442, 6.602], [10.475, 10.36, 9.661], [3.491, 5.676, 0.537], [9.487, 6.527, 2.16], [0.626, 4.804, 8.504], [3.659, 6.073, 8.228], [9.342, 7.959, 5.796], [4.168, 6.997, 5.736], [9.443, 0.57, 4.16], [2.355, 0.052, 0.353], [1.696, 7.716, 2.928], [2.103, 10.554, 2.921], [3.668, 8.793, 0.796], [8.255, 0.647, 10.071], [9.82, 3.079, 2.932], [1.501, 7.058, 6.112], [5.32, 0.072, 10.429], [3.905, 1.794, 3.689], [2.362, 9.514, 6.576], [6.986, 0.412, 7.536], [6.696, 6.899, 1.326], [7.03, 1.834, 1.112], [5.622, 2.486, 8.886], [7.553, 7.725, 3.721], [7.787, 9.017, 7.977], [9.74, 10.764, 6.713], [9.632, 9.046, 3.106], [5.358, 4.406, 3.057], [6.108, 4.471, 10.723], [4.689, 9.161, 7.823], [10.475, 2.811, 6.733], [0.618, 6.477, 10.501], [4.547, 0.824, 6.281], [0.643, 8.851, 0.845], [4.9, 10.873, 2.316], [0.226, 4.728, 1.497], [5.287, 7.691, 10.256], [1.079, 2.187, 4.468], [8.831, 6.414, 9.567], [8.823, 4.001, 0.348], [10.559, 8.0, 8.096], [4.47, 7.061, 2.811], [4.217, 2.184, 0.64], [8.574, 3.64, 8.844], [10.965, 5.242, 4.343]], "Sn": [[0.753, 3.631, 3.094], [8.679, 7.149, 7.694], [1.278, 2.819, 8.173], [8.277, 8.188, 1.808], [0.281, 8.46, 9.911], [10.899, 1.113, 5.659], [6.566, 3.614, 4.546], [3.168, 1.011, 1.978], [8.762, 10.782, 8.403], [6.218, 6.282, 3.3], [3.152, 7.823, 7.326]]}}, "structure_relaxed_by_dft": {"cubic_cell_side_angstrom": 11.022, "positions_angstrom": {"Ga": [[9.108, 10.474, 0.191], [4.19, 1.715, 9.81], [6.126, 0.176, 0.974], [4.597, 7.213, 0.877], [3.034, 0.062, 7.14], [2.26, 9.154, 1.766], [6.223, 9.769, 7.126], [5.921, 1.968, 7.133], [9.254, 4.599, 1.964], [8.854, 3.666, 7.087]], "In": [[0.526, 5.186, 6.337], [8.52, 9.692, 4.794], [6.775, 6.264, 10.039], [3.061, 2.938, 5.101], [9.156, 6.303, 4.437], [7.31, 2.785, 10.281], [8.5, 1.557, 2.546], [0.727, 1.195, 0.016], [0.499, 6.748, 1.583], [2.852, 6.546, 4.174], [5.324, 0.333, 4.283], [4.646, 4.076, 1.153], [0.309, 8.839, 6.331], [3.972, 9.57, 9.907], [2.425, 5.37, 9.755], [5.185, 5.485, 6.859], [0.023, 10.488, 2.946], [10.102, 4.662, 9.944]], "O": [[2.51, 4.515, 3.715], [2.214, 8.425, 9.147], [6.777, 6.351, 7.874], [0.008, 2.444, 9.647], [2.813, 3.196, 9.466], [0.465, 10.325, 4.96], [9.165, 8.614, 0.028], [2.16, 3.907, 6.646], [4.98, 3.468, 6.005], [7.427, 2.914, 6.257], [10.149, 0.531, 1.322], [7.922, 4.828, 3.358], [1.557, 2.265, 1.719], [6.498, 9.874, 5.265], [3.208, 0.415, 8.907], [6.827, 1.758, 3.893], [7.629, 10.172, 1.524], [6.509, 5.567, 5.207], [1.499, 1.171, 6.97], [9.343, 5.446, 6.593], [10.494, 10.392, 9.674], [3.442, 5.681, 0.558], [9.491, 6.52, 2.146], [0.629, 4.796, 8.491], [3.651, 6.067, 8.225], [9.326, 7.96, 5.795], [4.16, 6.995, 5.736], [9.415, 0.568, 4.162], [2.365, 0.01, 0.357], [1.71, 7.707, 2.937], [2.111, 10.552, 2.94], [3.675, 8.773, 0.796], [8.225, 0.653, 10.062], [9.809, 3.083, 2.945], [1.489, 7.041, 6.119], [5.316, 0.072, 10.385], [3.92, 1.811, 3.663], [2.346, 9.496, 6.564], [6.984, 0.421, 7.507], [6.705, 6.878, 1.324], [7.018, 1.819, 1.123], [5.617, 2.496, 8.864], [7.555, 7.716, 3.717], [7.787, 9.017, 7.979], [9.753, 10.77, 6.725], [9.623, 9.022, 3.101], [5.354, 4.405, 3.054], [6.059, 4.464, 10.735], [4.658, 9.169, 7.819], [10.473, 2.832, 6.696], [0.62, 6.48, 10.49], [4.538, 0.82, 6.266], [0.635, 8.85, 0.877], [4.882, 10.836, 2.306], [0.229, 4.705, 1.453], [5.288, 7.674, 10.233], [1.084, 2.175, 4.439], [8.833, 6.372, 9.56], [8.782, 3.983, 0.353], [10.525, 8.02, 8.108], [4.47, 7.052, 2.815], [4.213, 2.17, 0.638], [8.563, 3.599, 8.835], [10.98, 5.248, 4.312]], "Sn": [[0.761, 3.612, 3.057], [8.669, 7.142, 7.699], [1.302, 2.819, 8.159], [8.279, 8.168, 1.792], [0.264, 8.456, 9.925], [10.884, 1.119, 5.639], [6.551, 3.611, 4.533], [3.159, 1.012, 1.973], [8.749, 10.796, 8.391], [6.217, 6.278, 3.303], [3.135, 7.809, 7.324]]}}, "run_times": ["melt and quench on the learned potential PET-MAD-S 1.6 (with VASP's single points, to correct its pressure), 6 runs (98 to 103 atoms): 2,263 to 6,016 s each on 16 vCPUs (AMD EPYC, Intel Xeon).", "r²SCAN+rVV10 relaxation in VASP, 6 runs (98 to 103 atoms): 1,920 to 11,494 s each on 16 vCPUs (AMD EPYC, Intel Xeon).", "r²SCAN response to a field in VASP, 4 runs (98 to 103 atoms): 2,091 to 6,445 s each on 16 vCPUs (AMD EPYC, Intel Xeon).", "r²SCAN+rVV10 force constants in VASP, 4 runs (98 to 103 atoms): 822 to 2,082 s each on 16 vCPUs (AMD EPYC, Intel Xeon).", "r²SCAN+rVV10 elastic constants in VASP, 6 runs (98 to 103 atoms): 1,583 to 3,831 s each on 16 vCPUs (AMD EPYC, Intel Xeon).", "HSE06 levels in VASP, 4 runs (98 to 103 atoms): 197 to 491 s each on 16 vCPUs (AMD EPYC, Intel Xeon).", "r²SCAN optical spectrum in VASP, 4 runs (98 to 103 atoms): 1,381 to 1,757 s each on 16 vCPUs (AMD EPYC, Intel Xeon)."]}